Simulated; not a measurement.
{"formula": "W4MoCr5", "space_group": "P4/mmm", "property": "plasma frequency and Fermi velocity", "method": {"name": "r²SCAN", "program": "The DFT code and BoltzTraP2 26.3.1", "known_error": "In our tests on 28 metals, its plasma frequencies missed the measured ones by 13% in the median and were mostly too high, most of all in the magnets Fe and FeSn, at 1.7 and 2.6 times the measured."}, "notes": ["BoltzTraP2 interpolated the bands from 6262 irreducible k-points. The sums over the Fermi surface are at 300 K, without spin–orbit coupling. The plasma frequency is Drude's, unscreened. All electrons are taken to have one mean free path λ, which isn't calculated. Correlations that make electrons heavier are left out.", "These are the figures of the magnetic order that is given, and can change much with that order.", "The remaining notes are on the crystal's structure and ground state.", "r²SCAN puts the magnetic metals Cr, Fe and Co too low in energy beside many of their compounds, so one that has been made can seem unstable, most of all where that element is among its competing phases."], "caution": "The crystal's structure or ground state is in some doubt; see the notes after the results.", "structure": {"cell": {"a": 3.008, "c": 15.052}, "sites": [["W", "2g", 0, 0, 0.1998], ["W", "2g", 0, 0, 0.4], ["Mo", "1a", 0, 0, 0], ["Cr", "1d", 0.5, 0.5, 0.5], ["Cr", "2h", 0.5, 0.5, 0.0996], ["Cr", "2h", 0.5, 0.5, 0.2999]], "relaxed_in": "r²SCAN", "starting_structure": "a calculated one from the Alexandria database"}, "values": {"plasma_frequency_eV": 5.01, "rms_fermi_velocity_1e5_m_per_s": 5.35, "resistivity_times_mean_free_path_1e-16_ohm_m2": 11.1, "lowest_plasma_frequency_eV": 4.62, "highest_plasma_frequency_eV": 5.19, "resistivity_times_mean_free_path_along_best_axis_1e-16_ohm_m2": 10.6, "resistivity_times_mean_free_path_along_worst_axis_1e-16_ohm_m2": 12.3, "spin_polarisation_of_current_percent": -25}, "ground_state": {"method": "r²SCAN", "program": "dft", "energy_above_hull_meV_per_atom": 154, "magnetic_order": "ferrimagnetic", "kind_of_order_is_decided_in_this_method": false}, "notes_on_the_results": {"notes": ["The plasma frequency is 5.19 eV in the ab plane and 4.62 along c, with a root mean square of 5.01.", "The resistivity times λ is 10.6 × 10⁻¹⁶ Ω m² in the ab plane and 12.3 along c, with a harmonic mean of 11.1.", "The mean plasma frequency is 3.07 eV for the majority spin and 3.96 eV for the minority spin, which add in squares. In these sums the two spins have 0.15 and 0.30 states per eV and atom, with root-mean-square velocities of 5.66 and 5.19 × 10⁵ m/s. With one relaxation time, the current's spin polarisation is 25%, in favour of the minority spin.", "The remaining notes are on the crystal's structure and ground state.", "The magnetic order is undecided, since the lowest states are too close to rank with confidence. DFT often gives a metal weak moments that the real one lacks, so this one's may not be real.", "Spin–orbit coupling takes the ground state's largest spin moment from 0.41 to 0.23 μB."]}, "run_times": {"this_property": ["r²SCAN single point with band energies, 26 runs (10 atoms, 676 k-points, spin-polarised): from 20 s (bands at 70 k-points) to 49 s (bands at 320 k-points) on 16 vCPUs (AMD EPYC), summing to 13 min.", "BoltzTraP2, band interpolation and Boltzmann transport, 5 runs (10 atoms, 22 bands): from 8 s (156 irreducible k-points) to 49 s (2,480 irreducible k-points) on 4 vCPUs (AMD EPYC), summing to 94 s.", "BoltzTraP2, band interpolation and Boltzmann transport (10 atoms, 22 bands, 6,262 irreducible k-points): 3.0 min on 32 vCPUs (Intel Xeon).", "Together these used 5.2 vCPU-hours."]}}